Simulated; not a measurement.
{"formula": "Li3PmSc2S6", "space_group": "C2/m", "property": "band gap", "method": {"name": "HSE06, without phonons or spin–orbit coupling", "program": "our DFT code", "known_error": "In our tests on six semiconductors with 4f electrons in the core, HSE06's gap was narrower than the measured one, mostly an edge of absorption, by 0.35 eV on average and by up to 0.6."}, "notes": ["HSE06's band edges were sought on its k-mesh, at points where the ground state's bands lie at or near their edges, and where its own levels pointed to a narrower gap. So a place that symmetry doesn't fix is usually taken from those bands, and is only rough.", "Real 4f levels can lie within the gap, and absorb light below it.", "Coordinates of k are in the reciprocal axes of the conventional cell.", "The remaining notes are on the crystal's structure and ground state.", "Pm is calculated as trivalent, with its 4f electrons held in the core, so their moment and levels are left out. Its PAW file is pslibrary's, regenerated with an added f projector that was set by agreement with VASP."], "values": {"band_gap_eV": 2.62, "gap_type": "indirect", "valence_top_at": "near k = (0.13, 0.09, −0.04)", "conduction_bottom_at": "zone-boundary point k = (0, 1, 0)", "least_direct_gap_eV": 3.12, "least_direct_gap_at": "near k = (0.03, 0.76, −0.03)"}, "structure": {"cell": {"a": 6.598, "b": 11.44, "c": 6.505, "beta": 109.63}, "sites": [["Li", "2a", 0, 0, 0], ["Li", "4g", 0, 0.3288, 0], ["Pm", "2d", 0, 0.5, 0.5], ["Sc", "4h", 0, 0.1666, 0.5], ["S", "4i", 0.2276, 0, 0.746], ["S", "8j", 0.2426, 0.1769, 0.257]], "relaxed_in": "r²SCAN", "starting_structure": "a calculated one from the Alexandria database"}, "ground_state": {"method": "r²SCAN", "program": "our DFT code", "energy_above_hull_meV_per_atom": 18, "band_gap_eV": 2.0, "magnetic_order_without_4f_moments": "none"}, "run_times": {"this_property": ["Our DFT code, HSE06 single point with band energies (12 atoms, 36 k-points, bands at 4 k-points): 53 s on 16 vCPUs (Intel Xeon)."]}}